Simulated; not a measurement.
{"material": "Tl(0001) on SiC(110) (zinc blende structure)", "family": "metal films on covalent crystals", "design": {"metal": "Tl(0001)", "substrate": "SiC(110)"}, "interface": "Tl(0001) on SiC(110) (zinc blende structure)", "metal_structure": "hcp", "model": "A clean film on a clean face, at 0 K. It is strained to a common cell with at least six of its atoms to a layer, and never to a smaller one or a multiple of that, even where the two lattices match, so it usually meets the face at many different sites. The work of adhesion is the work to part them, or twice the metal's surface energy if that is less. The contact angle follows from it by the Young–Dupré equation.", "method": "r²SCAN+rVV10 with PAW at 450 eV, in the DFT code. The learned potential PET-MAD searched for the face's reconstruction and the film's placing, and DFT relaxed the lowest that it found, with the ceramic's lower half held and the film's outer layers rigid. There is no dipole correction. Each material's crystal and surface energy, and an insulator's band edges, were calculated once beforehand, and aren't among this design's timed runs.", "check_against_measurements": {"summary": "This method failed its check. The work of adhesion was compared with published wetting, mostly read at second hand. Nearly all is of liquid drops, whose works were divided by 0.78, the median ratio of the liquids' measured tensions to the calculated surface energies. On 27 pairs, changes were 0.65 J/m² off, where 0.45 was allowed and predicting none gives 0.61, and the values were 0.7 J/m² too high on average, perhaps because the measured faces were oxidised. Changes of metal on one crystal were 0.44 off, against 0.70, and changes of crystal 0.92, against 0.36. The angle was not scored, and the height and the barrier are unchecked. Only six of the listed crystals were compared, and no film of Sb, Bi or a compound.", "properties": {}}, "warnings": ["A barrier below about 1 eV may be no barrier at all, since r²SCAN's Fermi level stops near its own conduction edge, which lies up to 0.8 eV below HSE06's."], "work_of_adhesion_J_per_m2": 0.94, "work_to_part_J_per_m2": 1.24, "work_to_part_before_sides_relax_J_per_m2": 1.75, "work_to_part_by_PET_MAD_J_per_m2": 0.87, "given_back_as_sides_relax_J_per_m2": {"film": 0.19, "ceramic": 0.32}, "contact_angle_degrees": 0, "metal_surface_energy_J_per_m2": 0.47, "ceramic_surface_energy_mean_of_both_faces_J_per_m2": 3.4, "first_layer_above_highest_ceramic_atom_angstrom": 2.26, "first_layer_to_nearest_ceramic_atom": {"Tl–C": {"least_angstrom": 2.45, "mean_angstrom": 2.64, "film_atoms": 9, "film_atoms_near_the_least": 7, "near_means_within_angstrom": 0.35}, "Tl–Si": {"least_angstrom": 2.8, "mean_angstrom": 3.03, "film_atoms": 9, "film_atoms_near_the_least": 7, "near_means_within_angstrom": 0.35}}, "in_the_top_angstrom_of_a_cell_of_the_bare_face": "1 C and 1 Si", "area_angstrom2": 93.7, "film_principal_strains": [0.0418, -0.0517], "angle_as_laid_between_film_shortest_in_plane_bond_and_face_shortest_repeat_degrees": 25.2, "k_mesh": [3, 3, 1], "electron_barrier_with_HSE06_edges_eV": 0.57, "ceramic_HSE06_gap_on_its_mesh_eV": 2.22, "barrier_range_over_the_middle_atoms_eV": 0.17, "barrier_definition": "The bulk's HSE06 conduction edge, lined up on the electrostatic potential at the slab's middle atoms, less the slab's r²SCAN+rVV10 Fermi level. The range is the span of those atoms' line-ups. That span is between single sites of a thin, relaxed slab, and isn't the mean's error. In 173 test designs the innermost atoms alone moved the mean by at most about 0.25 eV.", "bulk_HSE06_and_r2SCAN_edges_seconds_on_16_CPUs": 9, "structure_relaxed_by_PET_MAD": {"cell_angstrom": [[3.077, 8.703, 0.0], [-9.231, 4.352, 0.0], [0.0, 0.0, 29.803]], "elements": ["C", "C", "C", "C", "C", "C", "C", "Si", "Si", "Si", "Si", "Si", "Si", "Si", "C", "C", "C", "C", "C", "C", "C", "Si", "Si", "Si", "Si", "Si", "Si", "Si", "C", "C", "C", "C", "C", "C", "C", "Si", "Si", "Si", "Si", "Si", "Si", "Si", "C", "C", "C", "C", "C", "C", "C", "Si", "Si", "Si", "Si", "Si", "Si", "Si", "C", "C", "C", "C", "C", "C", "C", "Si", "Si", "Si", "Si", "Si", "Si", "Si", "C", "C", "C", "C", "C", "C", "C", "Si", "Si", "Si", "Si", "Si", "Si", "Si", "Tl", "Tl", "Tl", "Tl", "Tl", "Tl", "Tl", "Tl", "Tl", "Tl", "Tl", "Tl", "Tl", "Tl", "Tl", "Tl", "Tl", "Tl", "Tl", "Tl", "Tl", "Tl", "Tl", "Tl", "Tl", "Tl", "Tl", "Tl", "Tl", "Tl", "Tl", "Tl", "Tl", "Tl", "Tl", "Tl"], "positions_angstrom": [[-4.609, 7.654, 5.5], [-4.609, 12.006, 5.5], [-1.532, 7.654, 5.5], [-4.609, 3.303, 5.5], [-7.686, 7.654, 5.5], [1.545, 7.654, 5.5], [-1.532, 3.303, 5.5], [-6.147, 4.153, 5.724], [-6.147, 8.504, 5.724], [-3.07, 4.153, 5.724], [-3.07, 8.504, 5.724], [-6.147, 12.856, 5.724], [0.007, 4.153, 5.724], [0.007, 8.504, 5.724], [-6.15, 5.474, 7.006], [-6.15, 9.826, 7.006], [-3.073, 5.474, 7.006], [-3.073, 9.826, 7.006], [0.004, 1.123, 7.006], [0.004, 5.474, 7.006], [0.004, 9.826, 7.006], [-4.612, 6.537, 6.974], [-4.612, 10.889, 6.974], [-1.535, 6.537, 6.974], [-4.612, 2.186, 6.974], [-7.689, 6.537, 6.974], [1.542, 6.537, 6.974], [-1.535, 2.186, 6.974], [-4.616, 7.615, 8.569], [-4.616, 11.967, 8.569], [-1.539, 7.615, 8.569], [-4.616, 3.264, 8.569], [-7.693, 7.615, 8.569], [1.538, 7.615, 8.569], [-1.539, 3.264, 8.569], [-6.154, 4.352, 8.569], [-6.154, 8.703, 8.569], [-3.077, 4.352, 8.569], [-3.077, 8.703, 8.569], [0.0, 0.0, 8.569], [-0.0, 4.352, 8.569], [-0.0, 8.703, 8.569], [-6.153, 5.442, 10.104], [-6.154, 9.788, 10.095], [-3.074, 5.442, 10.098], [-3.079, 9.79, 10.115], [-0.001, 1.093, 10.099], [-0.001, 5.434, 10.115], [-0.0, 9.793, 10.096], [-4.611, 6.526, 10.106], [-4.616, 10.875, 10.101], [-1.539, 6.525, 10.104], [-4.616, 2.172, 10.101], [-7.694, 6.524, 10.102], [1.538, 6.52, 10.097], [-1.538, 2.176, 10.103], [-4.612, 7.624, 11.665], [-4.625, 11.987, 11.648], [-1.545, 7.632, 11.654], [-4.609, 3.286, 11.641], [-7.694, 7.618, 11.658], [1.542, 7.632, 11.638], [-1.542, 3.271, 11.662], [-6.154, 4.347, 11.661], [-6.153, 8.69, 11.641], [-3.072, 4.359, 11.656], [-3.079, 8.713, 11.702], [-0.002, 0.012, 11.659], [-0.0, 4.345, 11.695], [-0.004, 8.695, 11.64], [-6.152, 5.442, 13.15], [-6.155, 9.791, 13.12], [-3.065, 5.465, 13.149], [-3.075, 9.861, 13.171], [-0.004, 1.108, 13.164], [0.008, 5.482, 13.167], [-0.016, 9.789, 13.122], [-4.619, 6.437, 13.126], [-4.63, 10.797, 13.095], [-1.528, 6.451, 13.11], [-1.531, 10.824, 13.106], [-7.684, 6.435, 13.123], [1.549, 6.436, 13.073], [-1.553, 2.072, 13.118], [-6.308, 12.27, 15.099], [-3.207, 16.924, 15.055], [-3.07, 13.071, 15.382], [-9.656, 12.856, 15.161], [-6.133, 18.409, 15.75], [-6.17, 15.258, 15.897], [-12.675, 14.274, 15.793], [-9.494, 19.762, 15.86], [-9.158, 16.715, 15.033], [-5.886, 12.746, 18.555], [-5.976, 9.362, 18.326], [-2.862, 14.723, 18.591], [-9.044, 14.18, 18.17], [-8.971, 10.951, 18.818], [-5.899, 16.246, 18.959], [-12.014, 15.724, 18.811], [-12.059, 12.328, 18.88], [-8.97, 17.551, 18.517], [-7.19, 11.516, 21.544], [-4.113, 16.835, 21.544], [-4.113, 13.45, 21.544], [-10.267, 12.966, 21.544], [-7.19, 18.285, 21.544], [-7.19, 14.9, 21.544], [-13.344, 14.417, 21.544], [-10.267, 19.736, 21.544], [-10.267, 16.351, 21.544], [-6.164, 13.289, 24.303], [-6.164, 9.904, 24.303], [-3.087, 15.223, 24.303], [-9.241, 14.739, 24.303], [-9.241, 11.355, 24.303], [-6.164, 16.673, 24.303], [-12.318, 16.19, 24.303], [-12.318, 12.805, 24.303], [-9.241, 18.124, 24.303]]}, "structure_relaxed_by_DFT": {"cell_angstrom": [[3.077, 8.703, 0.0], [-9.231, 4.352, 0.0], [0.0, 0.0, 29.803]], "elements": ["C", "C", "C", "C", "C", "C", "C", "Si", "Si", "Si", "Si", "Si", "Si", "Si", "C", "C", "C", "C", "C", "C", "C", "Si", "Si", "Si", "Si", "Si", "Si", "Si", "C", "C", "C", "C", "C", "C", "C", "Si", "Si", "Si", "Si", "Si", "Si", "Si", "C", "C", "C", "C", "C", "C", "C", "Si", "Si", "Si", "Si", "Si", "Si", "Si", "C", "C", "C", "C", "C", "C", "C", "Si", "Si", "Si", "Si", "Si", "Si", "Si", "C", "C", "C", "C", "C", "C", "C", "Si", "Si", "Si", "Si", "Si", "Si", "Si", "Tl", "Tl", "Tl", "Tl", "Tl", "Tl", "Tl", "Tl", "Tl", "Tl", "Tl", "Tl", "Tl", "Tl", "Tl", "Tl", "Tl", "Tl", "Tl", "Tl", "Tl", "Tl", "Tl", "Tl", "Tl", "Tl", "Tl", "Tl", "Tl", "Tl", "Tl", "Tl", "Tl", "Tl", "Tl", "Tl"], "positions_angstrom": [[-4.609, 7.654, 5.5], [-4.609, 12.006, 5.5], [-1.532, 7.654, 5.5], [-4.609, 3.303, 5.5], [-7.686, 7.654, 5.5], [1.545, 7.654, 5.5], [-1.532, 3.303, 5.5], [-6.147, 4.153, 5.724], [-6.147, 8.504, 5.724], [-3.07, 4.153, 5.724], [-3.07, 8.504, 5.724], [-6.147, 12.856, 5.724], [0.007, 4.153, 5.724], [0.007, 8.504, 5.724], [-6.15, 5.474, 7.006], [-6.15, 9.826, 7.006], [-3.073, 5.474, 7.006], [-3.073, 9.826, 7.006], [0.004, 1.123, 7.006], [0.004, 5.474, 7.006], [0.004, 9.826, 7.006], [-4.612, 6.537, 6.974], [-4.612, 10.889, 6.974], [-1.535, 6.537, 6.974], [-4.612, 2.186, 6.974], [-7.689, 6.537, 6.974], [1.542, 6.537, 6.974], [-1.535, 2.186, 6.974], [-4.616, 7.615, 8.569], [-4.616, 11.967, 8.569], [-1.539, 7.615, 8.569], [-4.616, 3.264, 8.569], [-7.693, 7.615, 8.569], [1.538, 7.615, 8.569], [-1.539, 3.264, 8.569], [-6.154, 4.352, 8.569], [-6.154, 8.703, 8.569], [-3.077, 4.352, 8.569], [-3.077, 8.703, 8.569], [0.0, 0.0, 8.569], [0.0, 4.352, 8.569], [0.0, 8.703, 8.569], [-6.153, 5.447, 10.104], [-6.153, 9.796, 10.09], [-3.073, 5.447, 10.098], [-3.078, 9.798, 10.111], [-0.001, 1.098, 10.1], [-0.001, 5.443, 10.112], [0.001, 9.8, 10.094], [-4.611, 6.531, 10.102], [-4.616, 10.883, 10.099], [-1.539, 6.532, 10.1], [-4.615, 2.181, 10.099], [-7.694, 6.53, 10.098], [1.54, 6.53, 10.096], [-1.538, 2.184, 10.105], [-4.61, 7.633, 11.656], [-4.624, 11.99, 11.642], [-1.545, 7.642, 11.645], [-4.607, 3.294, 11.636], [-7.696, 7.626, 11.643], [1.546, 7.638, 11.631], [-1.539, 3.277, 11.666], [-6.155, 4.35, 11.661], [-6.155, 8.694, 11.632], [-3.067, 4.363, 11.653], [-3.077, 8.721, 11.693], [0.0, 0.017, 11.659], [0.001, 4.352, 11.685], [0.002, 8.701, 11.64], [-6.154, 5.453, 13.156], [-6.158, 9.782, 13.116], [-3.063, 5.47, 13.158], [-3.073, 9.86, 13.176], [0.004, 1.108, 13.178], [0.01, 5.487, 13.165], [-0.011, 9.788, 13.129], [-4.615, 6.429, 13.095], [-4.634, 10.79, 13.081], [-1.529, 6.447, 13.079], [-1.525, 10.811, 13.082], [-7.687, 6.443, 13.099], [1.555, 6.445, 13.076], [-1.552, 2.071, 13.121], [-6.325, 12.238, 15.055], [-3.336, 16.982, 15.067], [-3.262, 13.328, 15.486], [-9.651, 12.89, 15.202], [-6.334, 18.331, 15.66], [-6.496, 15.203, 15.893], [-12.676, 14.366, 15.735], [-9.645, 19.862, 15.825], [-9.378, 16.753, 15.034], [-5.944, 12.842, 18.386], [-6.009, 9.56, 18.083], [-2.909, 14.952, 18.455], [-9.104, 14.388, 18.14], [-9.036, 11.131, 18.574], [-5.924, 16.408, 18.725], [-12.091, 15.937, 18.593], [-12.122, 12.491, 18.65], [-8.993, 17.673, 18.298], [-7.15, 11.419, 21.232], [-4.074, 16.738, 21.232], [-4.074, 13.353, 21.232], [-10.228, 12.87, 21.232], [-7.15, 18.188, 21.232], [-7.15, 14.804, 21.232], [-13.305, 14.32, 21.232], [-10.228, 19.639, 21.232], [-10.228, 16.254, 21.232], [-6.125, 13.192, 23.99], [-6.125, 9.807, 23.99], [-3.048, 15.126, 23.99], [-9.202, 14.642, 23.99], [-9.202, 11.258, 23.99], [-6.125, 16.576, 23.99], [-12.279, 16.093, 23.99], [-12.279, 12.708, 23.99], [-9.202, 18.027, 23.99]]}, "work_of_adhesion_is_capped": "The calculated work to part is larger than the metal's own work of cohesion, so the work of adhesion is the latter. The work to part is the interface's, and a margin of under about 0.1 J/m² doesn't settle which would break first.", "run_times": ["search of a film's placings with PET-MAD (120 atoms): 75 s on 16 vCPUs (Intel Xeon).", "r²SCAN+rVV10 relaxation of a slab, 5 runs (36 to 120 atoms): 57 to 257 s each on 16 vCPUs (AMD EPYC, Intel Xeon).", "r²SCAN+rVV10 levels of a slab (120 atoms): 65 s on 16 vCPUs (Intel Xeon)."]}